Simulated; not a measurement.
{"formula": "LiH2PO3", "space_group": "Pna2_1", "property": "electric field gradients and quadrupole couplings", "method": {"name": "r²SCAN", "program": "dft", "known_error": "In our tests on 74 crystals, 83 quadrupole couplings of various elements lay typically 10% from the measured ones, and within 25% four times in five, though small ones can be far off."}, "notes": ["The gradients are for atoms at rest. Vzz is the tensor's principal value of largest size. A coupling is the size of eQVzz/h, for the isotope's tabulated quadrupole moment Q (Stone, IAEA, INDC(NDS)-0833, 2021). A site's number counts its element's sites in the structure's order.", "Our tests had no ²H. Where water or a CH₃, NH₃ or NH₄ group turns, a measured coupling is an average, and can be far smaller.", "The remaining notes are on the crystal's structure and ground state.", "The gap in r²SCAN is typically 20 to 30% too narrow, by our tests."], "caution": "Some of these results are doubtful; see the notes after them.", "values": {"sites": {"Li": {"Vzz_1e21_V_per_m2": 0.093, "asymmetry": 0.21, "Vzz_axis": "towards a neighbouring O", "isotope": "7Li", "quadrupole_coupling_size_MHz": 0.09, "highest_NQR_line_MHz": 0.045}, "H1": {"Vzz_1e21_V_per_m2": 1.68, "asymmetry": 0.02, "isotope": "2H", "quadrupole_coupling_size_MHz": 0.116, "highest_NQR_line_MHz": 0.088}, "H2": {"Vzz_1e21_V_per_m2": 2.14, "asymmetry": 0.16, "isotope": "2H", "quadrupole_coupling_size_MHz": 0.148, "highest_NQR_line_MHz": 0.117}, "P": {"Vzz_1e21_V_per_m2": 4.61, "asymmetry": 0.28}, "O1": {"Vzz_1e21_V_per_m2": 7.83, "asymmetry": 0.15, "isotope": "17O", "quadrupole_coupling_size_MHz": 4.85, "highest_NQR_line_MHz": 1.45}, "O2": {"Vzz_1e21_V_per_m2": -10.4, "asymmetry": 0.97, "isotope": "17O", "quadrupole_coupling_size_MHz": 6.42, "highest_NQR_line_MHz": 1.71}, "O3": {"Vzz_1e21_V_per_m2": 7.65, "asymmetry": 0.27, "isotope": "17O", "quadrupole_coupling_size_MHz": 4.73, "highest_NQR_line_MHz": 1.4}}}, "structure": {"cell": {"a": 11.033, "b": 5.048, "c": 5.154}, "sites": [["Li", "4a", 0.0796, 0.0141, 0], ["H", "4a", 0.1282, 0.5762, 0.396], ["H", "4a", 0.1599, 0.5013, 0.8632], ["P", "4a", 0.1537, 0.32, 0.4836], ["O", "4a", 0.0693, 0.1218, 0.3614], ["O", "4a", 0.1229, 0.3337, 0.7852], ["O", "4a", 0.2124, 0.771, 0.9414]], "relaxed_in": "r²SCAN", "starting_structure": "a calculated one from the Materials Project"}, "ground_state": {"method": "r²SCAN", "program": "dft", "energy_above_hull_meV_per_atom": 2, "magnetic_order": "none"}, "notes_on_the_results": {"notes": ["Where the asymmetry is near 1, Vzz's sign and axis say little."]}, "run_times": {"this_property": ["r²SCAN single point with electric field gradients (28 atoms, 144 k-points): 13 s on 16 vCPUs (Intel Xeon)."]}}